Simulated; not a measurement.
{"formula": "Pt5Cu2Si", "space_group": "Pbam", "property": "optical response and colour of a metal", "method": {"name": "r²SCAN", "program": "dft", "known_error": "In our tests on 21 metals, its reflectance near 633 nm missed the measured one by 4 percentage points in the median, but by 19 to 28 in copper, TiN and AuAl₂, and in an earlier test by 38 in VN."}, "notes": ["The spectrum is that of independent particles, without local fields or spin–orbit coupling. The free electrons' damping isn't calculated, but taken as 0.1 eV. The transitions between bands are smeared by 0.1 eV, and their lifetimes, which would smooth peaks and dips, are left out.", "A reflectance is a flat surface's at normal incidence, and the colour is that of its mirror reflection in daylight. They and ε are means over polarisations. The film is free-standing and has that mean ε, and the sunlight is AM1.5G. The sphere is far smaller than the wavelength, and a value for a range is a mean over photon energy.", "r²SCAN puts the filled d bands of Cu too high, so any transitions from them begin too low, in a true metal by some tenths of an eV.", "The lowest plasmon is taken as the first energy at which ε₁ rises through zero with an ε₂ under 2, or under 5 if that zero is sharp. The strongest peak of energy loss can lie far higher. Over 8 eV ε₁ often grazes zero, so the plasmon can be many eV wide, and another zero could have counted. Its energy hasn't been tested against measurement."], "structure": {"cell": {"a": 5.361, "b": 10.35, "c": 4.029}, "sites": [["Pt", "2a", 0, 0, 0], ["Pt", "4g", 0.0807, 0.2692, 0], ["Pt", "4h", 0.1845, 0.6013, 0.5], ["Cu", "4h", 0.1663, 0.8576, 0.5], ["Si", "2c", 0, 0.5, 0]], "relaxed_in": "r²SCAN", "starting_structure": "a calculated one from the Alexandria database"}, "values": {"unscreened_plasma_energy_of_free_electrons_eV": 4.06, "least_unscreened_plasma_energy_over_polarisations_eV": 3.67, "polarisation_of_plasmon_and_onset": "along b", "lowest_plasmon_eV": 18.77, "interband_onset_eV": null, "reflectance_percent": {"450 nm": 53, "550 nm": 59, "633 nm": 63, "650 nm": 63}, "permittivity_at_633_nm": {"ε1": -8.0, "ε2": 21}, "interband_ε2": {"0.5 eV": 83, "0.75 eV": 68, "1 eV": 52, "1.25 eV": 40, "1.5 eV": 31, "2 eV": 20, "3 eV": 12, "5 eV": 6.7}, "plasmonic_quality_−ε1/ε2_at_633_nm": 0.37, "colour_CIELAB": {"L*": 81, "a*": 1, "b*": 6, "C*": 6}, "sunlight_absorbed_by_an_opaque_piece_percent": 35, "daylight_through_a_10_nm_film_percent": 24, "width_of_hyperbolic_range_eV": 0.0, "absorption_of_a_small_sphere_in_water_um2_per_um3": {"400 to 700 nm": 17, "700 to 1350 nm": 4.0}, "mean_interband_ε2_from_800_to_2500_nm": 53}, "ground_state": {"method": "r²SCAN", "program": "dft", "energy_above_hull_meV_per_atom": 34, "magnetic_order": "none"}, "notes_on_the_results": {"notes": ["The free electrons' plasma energy is 4.06 eV (4.1 along a, 4.4 along b and 3.7 along c). The plasmon is given for light polarised along b, where the crystal conducts best. That polarisation's ε₁ first rises through zero at 4.97 eV, but with an ε₂ of 6.5 that is too damped to count as a plasmon. The lowest zero that is sharp, or has little loss, is the plasmon at 18.77 eV.", "For light polarised along b, the ε₂ of the transitions between bands is already over 1 at 0.3 eV, the lowest energy that is looked at, so no onset is given. A clear window, in which it stays under 1 just above the plasmon, is looked for only where the plasmon lies under 5 eV.", "At 633 nm, depending on the polarisation, it reflects 63% along a, 64% along b and 62% along c, a contrast of 2 points.", "The absorption of a small sphere of it in water has no strong, clear peak between 0.5 and 5 eV, but rises to 62 μm² per μm³ by 5 eV. The sphere's plasmon needs ε₁ near −3.5 and a small ε₂.", "From 4.57 eV to 5.06 eV, ε₁ is negative for one polarisation and positive for another, and that is the widest of several such stretches. But to count as hyperbolic it has to be larger in size than ε₂ in both, and no such range is 0.05 eV wide. Within that stretch it comes nearest at 4.90 eV, where ε is 0.17 + 7.0i along a, −0.17 + 6.7i along b and −0.10 + 7.0i along c."]}, "run_times": {"this_property": ["r²SCAN single point with independent-particle optics (16 atoms, 288 k-points, 144-point k-mesh for the optics, 255 bands, k·p interpolation between the k-points): 4.5 min on 4 vCPUs (AMD EPYC)."]}}